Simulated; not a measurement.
{"fragment": "CO", "formula": "CO", "covered_by": "CO*, 10 in the cell, or 9.0 a nm²", "face": "Mo(321)", "about": "Part of a network of reactions for the thermal atomic layer deposition of Mo on itself. The slab was cut from the crystal at rev-vdW-DF2's lattice (a = 3.149 Å), and is 8.2 Å thick, with its lowest 45% of atoms held. It has narrow (110) terraces, between close-packed steps. In rev-vdW-DF2's tests of this slab with Cl, CO and an adatom, a finer k-mesh than the energies' moved an energy of adsorption by up to 0.02 eV (0.9%), a wider cell (where the site was the same) by 0.010 eV (0.5%), and more held layers by 0.007 eV (0.4%), where the percentages are of those energies' mean size.", "method": "Plane-wave PAW DFT in our DFT code. rev-vdW-DF2 made the structures and vibrations, from starts that learned potentials proposed, and r²SCAN+rVV10, optB88-vdW and RPBE are single points on those structures. optB88-vdW is close kin to rev-vdW-DF2, so their agreement shows little. RPBE has no dispersion, so it binds large fragments too weakly, to the slab and to each other. A star marks what is adsorbed. Energies are electronic, with no zero-point energy unless they say so. PET-MAD ran with D3 dispersion. The slab is Mo66, with its lowest 30 atoms held, in a cell of 1.11 nm² by 25 Å, with a dipole correction. Its k-mesh is 2×2 shifted for structures and 3×3 for energies, which are extrapolated from a Gaussian smearing of 0.2 eV. Each energy had a search for lower electronic states. rev-vdW-DF2's also tested for a magnet, and the other methods have spin only where it found one. In a bond or a structure the slab's atoms are marked (s) and the layer's (l), and z is from the slab's highest atom under the layer alone. Atoms count as bonded within 1.22 times the sum of their covalent radii plus 0.1 Å, and hollows of different stacking aren't told apart. Wavenumbers are with the slab held still, so by the reduced mass the stretch of a bond to one of its atoms is too low, by up to about half where that atom is much the lighter. The layer is held still too, so the stretch of a heavy atom's bond to one of its light atoms can be several times too low. The layer's copies are spectators, and whatever the equation names is added to them. Every structure has that same count, which stay whole on the slab but are arranged anew, and its energy is taken against the layer alone, as its own search arranged it, which needn't be the lowest way. What is added can squeeze the spectators into the rest of a small cell, which can cost more than on a wide face at this coverage. Only a metal atom that is added, bare or in a complex, may bond to spectators, and not if one of its ligands is their like. Any other bond to one counts as another species, and so as another step. Whether such a layer would form, or last at a process's temperature, isn't tested here.", "the_layer_alone_in_rev-vdW-DF2": {"copies_by_their_bonds": {"C to 4 Mo; O to 1 Mo": 3, "C to 3 Mo; O to 2 Mo": 2, "C to 1 Mo": 2, "C to 2 Mo; O to 1 Mo": 1, "C to 3 Mo": 1, "C to 3 Mo; O to 1 Mo": 1}}, "known_errors": ["Against 9 binding energies of H, O and small molecules on Ru, Rh and Ir, derived from measurements, the mean absolute error was 0.33 eV (29% of the mean size) in rev-vdW-DF2, 0.49 (43%) in r²SCAN+rVV10, 0.33 (29%) in optB88-vdW and 0.29 (25%) in RPBE. In rev-vdW-DF2, all of them were too strong. RPBE's error is mostly that of NH₃ and two alkanes, which it binds too weakly or not at all. In rev-vdW-DF2, 7 differences between them of over 0.2 eV (0.61 on average) were 25% off, and 100% had the right sign. So rev-vdW-DF2 missed our pass mark (0.2 eV and 25%, with differences under 50% off and 85% right in sign). Trends between faces are barely tested. No measured case had a halogen, a precursor or a large ligand, or was on Mo or a compound.", "That check is of clean faces. Among spectators only two values were checked, water's binding among O on Ru and CO's barrier to burning among O on Rh (with 0.44 of a layer, against the measured 0.5), and the mean absolute error was 0.18 eV (20% of the mean size) in rev-vdW-DF2, 0.33 (37%) in r²SCAN+rVV10, 0.18 (21%) in optB88-vdW and 0.27 (30%) in RPBE. These are too few for a pass.", "A lower arrangement may exist. A fragment that is no step's reactant has seldom had such a start.", "Of 161 random states and tops on covered faces, a search twice as long from another seed found one lower by over 0.1 eV for 29 (18%), by 1.12 eV at most, and only a higher one for 25. It found one for 1 of the 2 that had none.", "In 14 random cases with no spin in the narrower cells, VASP's r²SCAN+rVV10 gave the saddles' heights over their two ends within 0.008 eV of this program's on average (1.0% of their mean size), and 0.04 eV at worst."], "search": "The learned potential PET-MAD relaxed 68 starts, and then 32 changes to the lowest. Some were set aside, as a spectator rose out of contact with the slab (1 start). Another learned potential relaxed the lowest again. DFT relaxed 6 of the proposed structures. The given state is from one that was taken from the path of a step.", "reaction": "CO(g) → CO*", "its_energy_eV": {"covered": {"rev-vdW-DF2": -1.27, "r²SCAN+rVV10": -1.29, "optB88-vdW": -1.26, "RPBE": -0.68, "range": "0.61 eV, 54% of their mean size (0.03 eV without RPBE)", "signs": "agree"}, "clean": {"rev-vdW-DF2": -2.23, "r²SCAN+rVV10": -2.42, "optB88-vdW": -2.12, "RPBE": -1.59}}, "rise_from_the_clean_face_eV": {"rev-vdW-DF2": 0.96, "r²SCAN+rVV10": 1.13, "optB88-vdW": 0.86, "RPBE": 0.91, "range": "0.27 eV, 28% of their mean size (0.27 eV without RPBE)", "signs": "agree"}, "in_rev-vdW-DF2": {"bonded": "C to 5 Mo; O to 3 Mo", "bonded_on_the_clean_face": "C to 4 Mo; O to 1 Mo", "bonds_to_the_slab_Å": {"C1–Mo(s)": [2.14, 2.16, 2.17, 2.25, 2.32], "O2–Mo(s)": [2.06, 2.32, 2.33]}, "own_bonds_Å": {"C1–O2": 1.47}, "bader_charge_e": -1.61, "bader_charges_e": {"C1": -0.64, "O2": -0.97}, "work_function_eV": {"the_layer_alone": 5.87, "with_it": 5.98}, "wavenumbers_cm-1": "230 314 397 467 544 709", "to_the_nearest_spectators_Å": ["O2–C(l) 2.80", "O2–O(l) 2.96", "C1–C(l) 3.40"], "structure_Å": "C1 0.00 0.00 -0.35; O2 0.92 -0.73 0.53; Mo(s) 0.27 0.50 -2.53; Mo(s) -2.02 -0.36 -1.05; Mo(s) 0.11 -2.20 -1.08; Mo(s) -0.94 1.95 -0.25; Mo(s) 1.79 1.09 0.11; Mo(s) 2.96 -1.43 -0.34; C(l) 1.79 -3.36 0.96; O(l) 3.68 0.26 0.94; C(l) -0.28 2.86 1.47"}, "notes_on_the_results": {"doubts": ["CO*, with the layer, moves an atom of the slab by about 1.19 Å, so it doesn't simply lie on the face as that was cut."]}, "run_times": ["a search for a fragment's layers with the learned potential PET-MAD (110 atoms): 4,876 s on 16 vCPUs (AMD EPYC).", "anneals by molecular dynamics, and relaxations with a learned potential, and not DFT (86 atoms): 76 s on one shared H100.", "relaxations with a learned potential, and not DFT, 2 runs (86 to 88 atoms): 1 to 2 s each on one shared H100.", "rev-vdW-DF2 relaxation of a slab in our DFT code, 11 runs (86 to 88 atoms): 103 to 784 s each on 16 vCPUs (AMD EPYC, Intel Xeon).", "rev-vdW-DF2 single point on a slab in our DFT code, with a search for lower electronic states, 5 runs (86 to 88 atoms): 34 to 1,388 s each on 16 vCPUs (AMD EPYC, Intel Xeon).", "a search for a fragment's poses with the learned potential PET-MAD (68 atoms): 102 s on 16 vCPUs (AMD EPYC).", "a search for a fragment's poses among spectators with the learned potential PET-MAD (88 atoms): 435 s on 16 vCPUs (Intel Xeon).", "r²SCAN+rVV10 single point on a slab in our DFT code, with a search for lower electronic states, 3 runs (86 to 88 atoms): 201 to 357 s each on 16 vCPUs (AMD EPYC, Intel Xeon).", "optB88-vdW single point on a slab in our DFT code, with a search for lower electronic states, 3 runs (86 to 88 atoms): 76 to 184 s each on 16 vCPUs (AMD EPYC, Intel Xeon).", "RPBE single point on a slab in our DFT code, with a search for lower electronic states, 3 runs (86 to 88 atoms): 43 to 72 s each on 16 vCPUs (AMD EPYC, Intel Xeon).", "rev-vdW-DF2 force constants of an adsorbate by finite differences in our DFT code (88 atoms): 291 s on 16 vCPUs (Intel Xeon)."]}